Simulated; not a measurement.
{"formula": "La2Pd6As", "space_group": "C2/m", "property": "electric field gradients and quadrupole couplings", "method": {"name": "r²SCAN", "program": "dft", "known_error": "In our tests on 74 crystals, 83 quadrupole couplings of various elements lay typically 10% from the measured ones, and within 25% four times in five, though small ones can be far off."}, "notes": ["The gradients are for atoms at rest. Vzz is the tensor's principal value of largest size. A coupling is the size of eQVzz/h, for the isotope's tabulated quadrupole moment Q (Stone, IAEA, INDC(NDS)-0833, 2021). A site's number counts its element's sites in the structure's order."], "caution": "Some of these results are doubtful; see the notes after them.", "structure": {"cell": {"a": 9.937, "b": 5.708, "c": 6.223, "beta": 103.54}, "sites": [["La", "4i", 0.3648, 0, 0.1744], ["Pd", "4i", 0.1203, 0, 0.6889], ["Pd", "8j", 0.1395, 0.2551, 0.3148], ["As", "2a", 0, 0, 0]], "relaxed_in": "r²SCAN", "starting_structure": "a calculated one from the Alexandria database"}, "values": {"sites": {"La": {"Vzz_1e21_V_per_m2": 1.76, "asymmetry": 0.14, "isotope": "139La", "quadrupole_coupling_size_MHz": 8.76, "highest_NQR_line_MHz": 1.87}, "Pd1": {"Vzz_1e21_V_per_m2": null}, "Pd2": {"Vzz_1e21_V_per_m2": null}, "As": {"Vzz_1e21_V_per_m2": 2.58, "asymmetry": 0.23, "Vzz_axis": "at 68° to its shortest bond (to Pd)", "isotope": "75As", "quadrupole_coupling_size_MHz": 19.4, "highest_NQR_line_MHz": 9.8}}}, "ground_state": {"method": "r²SCAN", "program": "dft", "energy_above_hull_meV_per_atom": 55, "magnetic_order": "none"}, "notes_on_the_results": {"notes": ["In 10²¹ V/m², Vzz comes out as +12.0 (asymmetry 0.42) at Pd1 and +13.4 (asymmetry 0.45) at Pd2. That isn't given as a value, since it's what is left of large parts that cancel, on which our codes have disagreed.", "By Löwdin's projections, As's p orbital along the axis of Vzz holds 1.21 electrons, and the two across it 1.22 each on average. These counts move charge from anions to cations, so they compare only between sites with like neighbours, and to about 0.03 electron. In our tests an imbalance of under 0.2 electron followed the gradient poorly.", "At La, a coarser mesh of k-points may change the gradient by up to a quarter, or by 0.04 × 10²¹ V/m² where it is small.", "The remaining notes are on the crystal's structure and ground state.", "Another structure of this formula, one built by analogy with a form of La₂Pd₆P, in space group R-3m, lies 28 meV per atom below the crystal."]}, "run_times": {"this_property": ["r²SCAN single point with electric field gradients, 2 runs (9 atoms): 22 s (1,080 k-points) and 45 s (2,475 k-points) on 16 vCPUs (AMD EPYC).", "r²SCAN single point (9 atoms, 540 k-points): 17 s on 16 vCPUs (AMD EPYC).", "Together these used 22 vCPU-minutes."]}}